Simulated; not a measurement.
{"formula": "AgRuTeO6", "space_group": "P-31c", "property": "dielectric response", "method": {"name": "PBEsol+U (U = 3.5 eV on Ru) perturbation theory, at 0 K, in its magnetic order and averaged over that order's domains", "program": "dft", "known_error": "In our tests of PBEsol on magnetic insulators, nearly all with a U, the electronic permittivity was typically 17% above the measured one (17 crystals, whose mean errors ran from 5 to 40%), and the static one typically 15% off, mostly too high, and at worst by about 43% (19, many measured at room temperature), but no tested crystal had a moment on a 4d or 5d metal."}, "notes": ["The values leave out spin–orbit coupling.", "The remaining notes are on the crystal's structure and ground state.", "The magnetic orders were compared without spin–orbit coupling, which is strong on Ru, and can change which is lowest.", "r²SCAN can choose the wrong magnetic order, or give one to a crystal that really has none."], "caution": "Some of these results are doubtful; see the notes after them.", "structure": {"cell": {"a": 5.192, "c": 10.003}, "sites": [["Ag", "2b", 0, 0, 0], ["Ru", "2c", "1/3", "2/3", 0.25], ["Te", "2d", "2/3", "1/3", 0.25], ["O", "12i", -0.0016, 0.372, 0.1432]], "relaxed_in": "r²SCAN", "starting_structure": "a calculated one from the Alexandria database"}, "values": {"static_permittivity": null, "electronic_permittivity": null, "ionic_permittivity": null, "refractive_index": null, "principal_refractive_indices": null, "birefringence": null, "reflectance_below_the_gap": null, "electronic_polarisability_Å3_per_formula_unit": null, "static_permittivity_tensor": null, "electronic_permittivity_tensor": null, "born_charges_e": null, "infrared_active_frequencies_cm-1": null, "permittivity_that_each_adds": null, "other_optical_frequencies_cm-1": null, "highest_polar_longitudinal_frequency_cm-1": null}, "ground_state": {"method": "r²SCAN", "program": "dft", "energy_above_hull_meV_per_atom": 0, "magnetic_order": "antiferromagnetic"}, "notes_on_the_results": {"notes": ["In r²SCAN the gap is under 0.3 eV, so the crystal was relaxed again in PBEsol+U, with a U of 3.5 eV on Ru. These results are for that crystal, and the structure that is given is the one from which it began. The new cell is 2.5% smaller, and its gap on the k-mesh is 0.07 eV.", "The numbers that follow are only as calculated, and are too unsure to count as results. In PBEsol+U the gap is only 0.07 eV, under our limit of 0.1 eV, below which the response to a field may not be converged.", "The k-mesh may be coarse for the vibrations. It wasn't refined further, since a small error in their forces would change the static permittivity by under 4%.", "Electronic permittivity ε∞, with the ions held: 21.66 in the plane of a and b and 15.79 along c, with a mean of 19.70. Well below the gap and above the vibrations, the mean gives a refractive index of 4.439, and the birefringence is 0.679, with the lower index for a field along c. The least direct gap is only 0.07 eV in PBEsol+U, whose gaps are usually too narrow, so the electronic permittivity and the figures that grow with it may be too large. In our tests r²SCAN's ε∞ was 7% above measurement in GaAs, but 29% in Cu₂O, whose band edge has d states.", "Born charges in e, as means over directions: Ag +1.16 (principal values +0.69, +1.40 and +1.40), Ru +5.28 (principal values +4.28, +5.78 and +5.78), Te +4.64 (principal values +0.84, +6.53 and +6.53), O −1.85 (principal values −3.82, −0.99 and −0.72).", "Static permittivity, with the ions free and the cell held: 31.7 in the plane of a and b and 17.7 along c, with a mean of 27.0. Of the 7.30 that the ions add to the mean permittivity, 4.01 comes from the vibration at 447 cm⁻¹ (kinetic energy 83% O and 16% Ru) and 1.85 from that at 284 cm⁻¹ (56% O and 38% Te). The lowest vibration that adds 0.1 or more is at 93 cm⁻¹ (97% Ag), and adds 0.20. The polar vibrations' mean frequency, weighted by what each adds and taken over inverse squares, is 246 cm⁻¹.", "Optical vibrations at Γ, without the longitudinal shift, run from 37 to 623 cm⁻¹, and number 51. The lowest optical vibration's kinetic energy is 38% Te, 31% Ru and 30% O, and the highest one's 94% O. With the field that a long polar wave brings, the highest frequency in any direction is 625 cm⁻¹.", "The remaining notes are on the crystal's structure and ground state.", "A non-collinear magnetic order, of which none was calculated, is likely to be lower.", "In its magnetic order, a distortion shifts atoms by up to 0.02 Å, which is averaged out in the structure that is given.", "The ground state's band edges weren't searched for again with spin–orbit coupling, so its gap with that may be too wide.", "Without a U, the gap in r²SCAN of a compound with moments on an open d shell can be several times too narrow."]}, "run_times": {"this_property": ["PBEsol+U single point, 6 runs (36 atoms, 24 k-points, spin-polarised): 19 to 39 s each on 4 vCPUs, summing to 3.1 min.", "PBEsol+U single point (36 atoms, 224 k-points, spin-polarised): 30 s on 16 vCPUs (AMD EPYC).", "PBEsol+U search for the lowest filling of the orbitals (36 atoms, 6 k-points, spin-polarised, light settings): 29 s on 4 vCPUs (AMD EPYC).", "PBEsol+U relaxation, 2 runs (36 atoms, spin-polarised): 20 s (90 k-points, 2 steps) and 31 s (54 k-points, 7 steps) on 16 vCPUs.", "PBEsol+U single point with band energies, 2 runs (36 atoms, 224 k-points, spin-polarised): 22 s (bands at 5 k-points) and 81 s (bands at 174 k-points) on 16 vCPUs (AMD EPYC).", "PBEsol+U DFPT Γ-point phonons, permittivity and Born charges with their ground state (36 atoms, 90 k-points, spin-polarised): 4.2 h on 32 vCPUs (Intel Xeon).", "PBEsol+U DFPT permittivity and Born charges with their ground state (36 atoms, 350 k-points, further k-points of its own for the field's response, spin-polarised): 12 min on 16 vCPUs (AMD EPYC).", "Together these used 140 vCPU-hours."]}}